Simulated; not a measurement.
{"formula": "MgRh2Zn8", "space_group": "C2/m", "property": "electric field gradients and quadrupole couplings", "method": {"name": "r²SCAN", "program": "dft", "known_error": "In our tests on 74 crystals, 83 quadrupole couplings of various elements lay typically 10% from the measured ones, and within 25% four times in five, though small ones can be far off."}, "notes": ["The gradients are for atoms at rest. Vzz is the tensor's principal value of largest size. A coupling is the size of eQVzz/h, for the isotope's tabulated quadrupole moment Q (Stone, IAEA, INDC(NDS)-0833, 2021). A site's number counts its element's sites in the structure's order."], "caution": "Some of these results are doubtful; see the notes after them.", "values": {"sites": {"Mg": {"Vzz_1e21_V_per_m2": -1.58, "asymmetry": 0.58, "isotope": "25Mg", "quadrupole_coupling_size_MHz": 7.59, "highest_NQR_line_MHz": 2.15}, "Rh": {"Vzz_1e21_V_per_m2": -1.81, "asymmetry": 0.83}, "Zn1": {"Vzz_1e21_V_per_m2": -1.81, "asymmetry": 0.85, "Vzz_axis": "towards a neighbouring Rh", "isotope": "67Zn", "quadrupole_coupling_size_MHz": 5.35, "highest_NQR_line_MHz": 1.45}, "Zn2": {"Vzz_1e21_V_per_m2": 7.66, "asymmetry": 0.25, "Vzz_axis": "at 69° to its shortest bond (to Zn)", "isotope": "67Zn", "quadrupole_coupling_size_MHz": 22.6, "highest_NQR_line_MHz": 6.69}, "Zn3": {"Vzz_1e21_V_per_m2": 3.95, "asymmetry": 0.78, "Vzz_axis": "at 70° to its shortest bond (to Zn)", "isotope": "67Zn", "quadrupole_coupling_size_MHz": 11.7, "highest_NQR_line_MHz": 3.2}, "Zn4": {"Vzz_1e21_V_per_m2": -7.36, "asymmetry": 0.67, "Vzz_axis": "along its bonds to Rh and Zn", "isotope": "67Zn", "quadrupole_coupling_size_MHz": 21.7, "highest_NQR_line_MHz": 6.07}}}, "structure": {"cell": {"a": 12.794, "b": 4.183, "c": 6.729, "beta": 116.54}, "sites": [["Mg", "2a", 0, 0, 0], ["Rh", "4i", 0.2514, 0, 0.3111], ["Zn", "4i", 0.1009, 0, 0.4752], ["Zn", "4i", 0.2096, 0, 0.8941], ["Zn", "4i", 0.3686, 0, 0.7421], ["Zn", "4i", 0.4385, 0, 0.2678]], "relaxed_in": "r²SCAN", "starting_structure": "a calculated one from the Alexandria database"}, "ground_state": {"method": "r²SCAN", "program": "dft", "energy_above_hull_meV_per_atom": 85, "magnetic_order": "none"}, "notes_on_the_results": {"notes": ["At Mg and Rh, a coarser mesh of k-points may change the gradient by up to a quarter, or by 0.04 × 10²¹ V/m² where it is small.", "Where the asymmetry is near 1, Vzz's sign and axis say little."]}, "run_times": {"this_property": ["r²SCAN single point with electric field gradients, 2 runs (11 atoms): 20 s (576 k-points) and 58 s (1,250 k-points) on 16 vCPUs (Intel Xeon)."]}}